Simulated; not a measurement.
{"material": "amorphous Zr₃₄La₃₁Mg₂₄Hf₁₁ oxynitride with 12% N", "family": "amorphous high-κ oxides", "design": {"base": "Zr", "second": "Hf", "second_percent": 11, "third": "Mg", "third_percent": 24, "fourth": "La", "fourth_percent": 31, "nitrogen": 12}, "nominal_atomic_percent": {"Hf": 4.38, "La": 12.33, "Mg": 9.55, "N": 7.23, "O": 53.0, "Zr": 13.52}, "method": "One cell of this glass, which learned potentials quenched from the melt and DFT then relaxed. One cell's values scatter about the glass's. Springs kept the hot anions from pairing. So fast a quench leaves more disorder than a real glass has, and the composition may really crystallise or unmix. VASP then calculated the cells in r²SCAN+rVV10 at one k-point, without spin. A cell counts as relaxed if no force is over 0.15 eV/Å. A learned potential proposes how the ions follow a strain or a field, and directions in which it slides are pinned. That can leave one cell's modulus a fifth too high. The moduli are Voigt's averages, an upper bound. Neighbours are counted within 1.32 times the cation's usual distance to its three nearest anions, and their means are over the cations. The mean bond length averages each kind of bond's median. The formation energy is from the elements' crystals and molecules, whose runs had their own cutoff and k-meshes, with no correction. The electrons' responses are plain r²SCAN's. The spectrum is of independent electrons on a finer mesh, with the empty bands raised by HSE06's shift. Tauc's line is fitted where α is 30,000 to 200,000 per cm, and no gap is given where it ends well below the cells' lowest transitions. The index is at 633 nm, from ε∞ in a finite field, with that spectrum's dispersion.", "check_against_measurements": {"summary": "Against measurements on dense films and bulk glasses of oxides and oxynitrides, this method's mean error, and its root-mean-square error in a change, were: density 1% low and 5% (45 cases); Young's modulus 18% low and 21% (29 cases); index 1% high and 3% (34 cases); dielectric constant κ 3% low and 37% (76 cases); Tauc gap 13% low and 23% (31 cases, and 1 with no value). Over amorphous materials of all sorts, they were 1% high and 2% for 50 bond lengths, and 1% high and 13% for 53 coordination numbers. No formation energy or thermal conductivity was compared.", "properties": {"density": {"bar": "met", "least_change_taken_as_resolved": "12%"}, "Young's modulus": {"bar": "missed, with an error in a change of 21% (23% among films), against a bar of 11% and 64% for predicting no change", "least_change_taken_as_resolved": "26%"}, "refractive index": {"bar": "missed, with an error in a change of 4.1% among films, against a bar of 3.5% and 19% for predicting no change", "least_change_taken_as_resolved": "7%"}, "dielectric constant κ": {"bar": "missed, with an error in a change of 37% (45% among films), against a bar of 15% and 90% for predicting no change", "least_change_taken_as_resolved": "57%"}, "Tauc gap": {"bar": "missed, with an error in a change of 23%, against a bar of 9% and 39% for predicting no change", "least_change_taken_as_resolved": "26%"}, "mean bond length": {"bar": "missed, with an error in a change of 2.7% among films, against a bar of 2% and 22% for predicting no change", "least_change_taken_as_resolved": "4%"}, "mean coordination number": {"bar": "missed, with an error in a change of 13% (15% among films), against a bar of 10% and 69% for predicting no change", "least_change_taken_as_resolved": "17%"}}}, "known_limit": "In the comparison with measurements, five of nine films with much La or Zr had a calculated κ of 1.6 to 1.8 times the measured one, though two of LaLuO₃ had a third too little. So a rise in κ that comes from adding either may not be real.", "atoms_in_the_cell": {"Hf": 4, "La": 13, "Mg": 10, "N": 7, "O": 55, "Zr": 14}, "density_g_per_cm3": 5.775, "youngs_modulus_gpa": 104.77, "mean_coordination": 6.049, "mean_bond_length_angstrom": 2.257, "formation_energy_ev_per_atom": -3.266, "bulk_modulus_gpa": 93.913, "shear_modulus_gpa": 39.865, "failures": [], "structure_from_the_learned_potential": {"cubic_cell_side_angstrom": 11.301, "positions_angstrom": {"Hf": [[0.768, 7.301, 3.739], [6.375, 2.269, 10.63], [9.889, 5.636, 8.526], [6.845, 10.257, 1.334]], "La": [[4.333, 4.351, 8.836], [7.548, 7.123, 3.417], [5.183, 9.798, 5.116], [4.965, 4.34, 1.795], [9.147, 4.688, 0.432], [10.731, 1.705, 1.265], [6.578, 4.216, 5.836], [0.793, 3.054, 8.458], [9.995, 4.427, 5.118], [3.491, 0.595, 0.895], [6.527, 7.251, 10.617], [10.182, 8.544, 0.953], [5.166, 10.518, 8.916]], "Mg": [[2.758, 8.962, 10.926], [1.981, 9.41, 6.64], [8.017, 2.131, 3.206], [6.797, 1.048, 6.314], [2.876, 4.086, 5.626], [1.497, 6.356, 6.619], [10.105, 8.171, 5.836], [2.877, 1.248, 6.653], [1.193, 4.577, 2.526], [2.291, 3.212, 11.282]], "N": [[11.061, 6.45, 10.147], [10.098, 0.814, 8.631], [5.089, 6.532, 2.668], [1.33, 0.757, 2.538], [7.201, 0.566, 8.63], [1.432, 11.097, 5.362], [3.963, 9.376, 7.19]], "O": [[2.649, 2.323, 4.869], [4.501, 4.297, 4.434], [2.166, 4.541, 9.876], [6.741, 3.992, 0.278], [5.179, 9.007, 0.171], [8.173, 6.397, 9.331], [1.552, 0.879, 8.073], [3.379, 5.845, 6.524], [2.095, 7.477, 8.192], [5.25, 7.463, 5.455], [8.397, 6.82, 1.142], [2.978, 10.69, 10.073], [6.458, 2.213, 4.434], [0.159, 3.435, 3.596], [9.878, 1.072, 3.794], [3.942, 11.168, 3.614], [0.517, 9.895, 8.01], [4.527, 2.171, 2.24], [4.804, 0.9, 6.211], [8.071, 7.984, 5.606], [7.246, 10.855, 5.195], [1.881, 5.587, 4.356], [10.512, 10.983, 11.172], [5.898, 0.371, 0.149], [0.83, 9.094, 10.556], [2.931, 8.129, 3.669], [9.066, 3.192, 2.008], [9.966, 10.158, 5.705], [5.858, 9.187, 2.736], [2.927, 3.187, 7.385], [8.431, 1.767, 10.797], [9.762, 3.768, 9.251], [8.617, 5.344, 6.903], [1.379, 1.559, 10.84], [2.905, 7.216, 0.453], [9.952, 7.643, 7.751], [11.184, 2.166, 6.228], [6.01, 5.934, 7.365], [7.843, 4.91, 4.162], [2.739, 4.521, 1.354], [8.631, 9.235, 2.619], [0.323, 3.985, 0.635], [0.883, 7.989, 5.714], [8.195, 2.502, 6.439], [0.281, 9.093, 2.931], [6.611, 3.23, 8.862], [7.668, 0.368, 2.424], [4.553, 6.584, 9.49], [4.324, 2.689, 10.726], [8.039, 9.556, 11.116], [0.51, 6.421, 1.884], [2.826, 9.768, 1.496], [0.12, 5.09, 7.176], [6.323, 8.428, 8.426], [10.26, 6.719, 4.345]], "Zr": [[0.371, 8.038, 8.901], [4.508, 1.754, 4.169], [4.375, 7.398, 7.603], [1.91, 10.336, 3.391], [8.502, 2.348, 8.365], [3.977, 6.375, 4.399], [7.603, 7.177, 7.363], [1.412, 5.845, 0.021], [4.179, 8.194, 1.856], [8.744, 11.26, 9.985], [8.837, 10.661, 4.068], [0.925, 11.16, 9.792], [11.066, 0.163, 6.817], [0.746, 1.666, 4.324]]}}, "structure_relaxed_by_dft": {"cubic_cell_side_angstrom": 11.3, "positions_angstrom": {"Hf": [[0.776, 7.306, 3.735], [6.381, 2.284, 10.623], [9.891, 5.625, 8.504], [6.861, 10.231, 1.334]], "La": [[4.336, 4.34, 8.84], [7.562, 7.129, 3.425], [5.175, 9.807, 5.127], [4.974, 4.336, 1.786], [9.147, 4.695, 0.409], [10.717, 1.731, 1.286], [6.575, 4.204, 5.864], [0.808, 3.057, 8.46], [9.982, 4.435, 5.091], [3.514, 0.59, 0.898], [6.552, 7.215, 10.637], [10.203, 8.545, 0.94], [5.185, 10.49, 8.959]], "Mg": [[2.721, 8.968, 10.936], [1.971, 9.419, 6.647], [7.989, 2.128, 3.198], [6.807, 1.044, 6.283], [2.852, 4.088, 5.631], [1.495, 6.361, 6.616], [10.101, 8.174, 5.828], [2.869, 1.227, 6.65], [1.189, 4.593, 2.525], [2.303, 3.21, 11.294]], "N": [[11.054, 6.458, 10.148], [10.112, 0.812, 8.658], [5.096, 6.527, 2.661], [1.322, 0.76, 2.547], [7.217, 0.565, 8.646], [1.434, 11.102, 5.376], [3.956, 9.373, 7.212]], "O": [[2.635, 2.331, 4.871], [4.498, 4.272, 4.448], [2.167, 4.524, 9.869], [6.717, 4.059, 0.222], [5.214, 9.008, 0.184], [8.176, 6.382, 9.324], [1.545, 0.881, 8.078], [3.373, 5.842, 6.518], [2.09, 7.472, 8.189], [5.242, 7.461, 5.47], [8.382, 6.8, 1.135], [2.975, 10.692, 10.085], [6.46, 2.203, 4.455], [0.161, 3.438, 3.583], [9.876, 1.086, 3.793], [3.937, 11.174, 3.615], [0.516, 9.896, 8.009], [4.592, 2.153, 2.238], [4.804, 0.889, 6.192], [8.075, 7.985, 5.607], [7.255, 10.845, 5.17], [1.884, 5.584, 4.344], [10.497, 11.002, 11.205], [5.922, 0.368, 0.129], [0.802, 9.11, 10.55], [2.935, 8.111, 3.671], [9.042, 3.213, 2.023], [9.97, 10.16, 5.689], [5.857, 9.193, 2.748], [2.95, 3.176, 7.384], [8.425, 1.819, 10.804], [9.77, 3.762, 9.233], [8.615, 5.34, 6.898], [1.386, 1.551, 10.87], [2.901, 7.222, 0.451], [9.947, 7.642, 7.745], [11.185, 2.163, 6.227], [6.01, 5.917, 7.374], [7.819, 4.921, 4.176], [2.743, 4.529, 1.359], [8.616, 9.244, 2.583], [0.321, 3.987, 0.63], [0.884, 7.991, 5.71], [8.219, 2.494, 6.429], [0.265, 9.097, 2.932], [6.581, 3.194, 8.828], [7.677, 0.374, 2.394], [4.554, 6.57, 9.498], [4.328, 2.687, 10.743], [8.052, 9.546, 11.095], [0.511, 6.436, 1.875], [2.829, 9.765, 1.502], [0.12, 5.091, 7.164], [6.321, 8.416, 8.436], [10.261, 6.714, 4.335]], "Zr": [[0.362, 8.039, 8.894], [4.502, 1.775, 4.179], [4.363, 7.392, 7.607], [1.899, 10.345, 3.392], [8.514, 2.324, 8.355], [3.98, 6.367, 4.396], [7.592, 7.18, 7.368], [1.417, 5.844, 0.011], [4.186, 8.196, 1.857], [8.738, 11.273, 10.026], [8.847, 10.663, 4.045], [0.909, 11.173, 9.806], [11.058, 0.157, 6.824], [0.736, 1.677, 4.332]]}}, "run_times": ["melt and quench on the learned potential PET-MAD-S 1.6 (with VASP's single points, to correct its pressure), 6 runs (96 to 103 atoms): 8,110 to 9,315 s each on 4 vCPUs (AMD EPYC).", "r²SCAN+rVV10 relaxation in VASP, 6 runs (96 to 103 atoms): 374 to 1,754 s each on 16 vCPUs (AMD EPYC, Intel Xeon).", "r²SCAN response to a field in VASP, 4 runs (96 to 103 atoms): 1,656 to 3,413 s each on 16 vCPUs (AMD EPYC, Intel Xeon).", "r²SCAN+rVV10 force constants in VASP, 4 runs (96 to 103 atoms): 781 to 1,637 s each on 16 vCPUs (AMD EPYC, Intel Xeon).", "r²SCAN+rVV10 elastic constants in VASP, 6 runs (96 to 103 atoms): 1,104 to 1,892 s each on 16 vCPUs (AMD EPYC, Intel Xeon).", "HSE06 levels in VASP, 4 runs (96 to 103 atoms): 221 to 538 s each on 16 vCPUs (AMD EPYC, Intel Xeon).", "r²SCAN optical spectrum in VASP, 4 runs (96 to 103 atoms): 743 to 1,273 s each on 16 vCPUs (AMD EPYC, Intel Xeon)."]}